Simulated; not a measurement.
{"formula": "FeRh3", "space_group": "Cmmm", "property": "plasma frequency and Fermi velocity", "method": {"name": "r²SCAN", "program": "The DFT code and BoltzTraP2 26.3.1", "known_error": "In our tests on 28 metals, its plasma frequencies missed the measured ones by 13% in the median and were mostly too high, most of all in the magnets Fe and FeSn, at 1.7 and 2.6 times the measured."}, "notes": ["BoltzTraP2 interpolated the bands from 5811 irreducible k-points. The sums over the Fermi surface are at 300 K, without spin–orbit coupling. The plasma frequency is Drude's, unscreened. All electrons are taken to have one mean free path λ, which isn't calculated. Correlations that make electrons heavier are left out.", "These are the figures of the magnetic order that is given, and can change much with that order.", "The remaining notes are on the crystal's structure and ground state.", "r²SCAN puts the magnetic metals Cr, Fe and Co too low in energy beside many of their compounds, so one that has been made can seem unstable, most of all where that element is among its competing phases.", "r²SCAN can give a metal moments that are too large, or that the real one lacks, and can choose the wrong order."], "caution": "The crystal's structure or ground state is in some doubt; see the notes after the results.", "structure": {"cell": {"a": 5.374, "b": 7.434, "c": 2.695}, "sites": [["Fe", "2a", 0, 0, 0], ["Rh", "2b", 0.5, 0, 0], ["Rh", "4f", 0.25, 0.25, 0.5]], "relaxed_in": "r²SCAN", "starting_structure": "a calculated one from the Alexandria database"}, "values": {"plasma_frequency_eV": 6.02, "rms_fermi_velocity_1e5_m_per_s": 4.38, "resistivity_times_mean_free_path_1e-16_ohm_m2": 6.71, "lowest_plasma_frequency_eV": 5.14, "highest_plasma_frequency_eV": 7.29, "resistivity_times_mean_free_path_along_best_axis_1e-16_ohm_m2": 4.94, "resistivity_times_mean_free_path_along_worst_axis_1e-16_ohm_m2": 8.9}, "ground_state": {"method": "r²SCAN", "program": "dft", "energy_above_hull_meV_per_atom": 26, "magnetic_order": "antiferromagnetic"}, "notes_on_the_results": {"notes": ["The plasma frequency is 7.29 eV along c, 5.39 along a and 5.14 along b, with a root mean square of 6.02. On their own k-mesh, these sums have 0.97 states per eV and atom at the Fermi level.", "The resistivity times λ is 4.94 × 10⁻¹⁶ Ω m² along c, 7.57 along a and 8.90 along b, with a harmonic mean of 6.71.", "The remaining notes are on the crystal's structure and ground state.", "Another structure of this formula, one from the Materials Project in space group P6_3/mmc, lies 6 meV per atom below the crystal."]}, "run_times": {"this_property": ["r²SCAN single point with band energies, 24 runs (8 atoms, 840 k-points, spin-polarised): from 10 s (bands at 440 k-points) to 71 s (bands at 528 k-points) on 16 vCPUs, summing to 11 min.", "BoltzTraP2, band interpolation and Boltzmann transport, 4 runs (8 atoms, 24 bands): from 11 s (332 irreducible k-points) to 32 s (2,197 irreducible k-points) on 4 vCPUs, summing to 70 s.", "BoltzTraP2, band interpolation and Boltzmann transport (8 atoms, 24 bands, 5,811 irreducible k-points): 2.2 min on 32 vCPUs (AMD EPYC).", "Together these used 4.1 vCPU-hours."]}}